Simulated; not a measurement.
{"material": "amorphous SiO₂/largely crystalline HfO₂ with an oxide layer of 75% Pm and 25% W", "family": "dipole layers between amorphous silica and largely crystalline hafnia", "design": {"dopant": "W", "codopant": "Pm", "share": 75}, "added_cations_1e14_per_cm2": {"Pm": 5.44, "W": 1.81}, "method": "Learned potentials made this structure. NEP89 quenched the two films, and PET-MAD relaxed them, and then, with every mass set to 25 u, melted the middle of the stack at 5000 K, held it at 3200 K for 4.5 ps, cooled it to 1400 K in 9 ps and then to 100 K, and relaxed it. r²SCAN in our DFT code at 500 eV (PAW, Γ point, dipole correction) then relaxed it for up to 12 steps, towards 0.12 eV/Å. Atoms tagged 0 stayed where the potentials put them, and those tagged 2 moved as one body. The undoped stacks' and crystalline oxides' values were calculated beforehand in our DFT code, with the same PAW files. A threshold shift is the vacuum step of a blank, which is the same stack with a layer of HfO₂, less this stack's. The learned potential is poor for open 4f shells, so it melted La in place of Pm, and only the DFT relaxation tells the two apart. There Pm is trivalent, with its 4f electrons held in the core, so their levels are left out of the gap.", "check_against_measurements": "This method missed its check: for six elements, differences between mean shifts were 0.32 V off, where 0.25 was allowed and predicting no change gives 0.44. That supports a large change's direction, and not its size. The other quantities are unchecked. No measured shift was compared for Pm. No measured shift was compared for W.", "limits": "There is no silicon channel, gate metal or fixed charge, and the layer was put at the interface by hand. The potentials have no explicit long-range electrostatics. PET-MAD's energies favour large dipoles more than r²SCAN's do, so it probably exaggerates differences between layers. The slab's free faces can set its gap. The melt's height is fixed by an assumed volume for each oxide, which the added thickness mostly repeats.", "note": "This is one small glass. Its step scatters from glass to glass by 0.6 to 1.2 V, depending on the layer, so only the mean of many is a prediction. A state's shares are as our DFT code divides it among the atoms, and another division would give other shares.", "caution": "Some of these results are doubtful; see the notes after them.", "zero_of_the_shifts": "The blank only adds HfO₂ to HfO₂, which should shift nothing, yet its vacuum step lies 0.26 ± 0.05 V from that of the stack with no layer, for an unknown cause. So the zero of these shifts is unsure by about that much, and those from the blank were mostly more negative than the measured ones.", "threshold_shift_of_all_cells_V": {"mean": -0.418, "standard_error": 0.075, "cells": 128, "mean_from_the_stack_with_no_layer": -0.153}, "r2SCAN": {"vacuum_step_hafnia_less_silica_eV": -1.616, "slab_gap_eV": 2.829, "highest_filled_state_shares": {"O": 0.95, "Si": 0.02, "Hf": 0.01, "Pm": 0.02, "W": 0.01}, "lowest_empty_state_shares": {"O": 0.36, "Si": 0.0, "Hf": 0.06, "Pm": 0.0, "W": 0.57}, "threshold_shift_V": -0.002, "largest_force_left_eV_per_angstrom": 0.067, "dopants": {"Pm": {"effective_coordination_number": 5.75, "oxygen_bond_angstrom": 2.396, "share_of_its_oxygens_on_Si": 0.4, "share_of_its_oxygens_on_Hf": 0.52}, "W": {"effective_coordination_number": 5.21, "oxygen_bond_angstrom": 1.883, "share_of_its_oxygens_on_Si": 0.0, "share_of_its_oxygens_on_Hf": 0.82}}, "Si_O_Si_bridges": 44, "oxygens_on_one_Si": 8, "O_O_bonds": 0}, "structure_from_the_learned_potentials": {"cell_angstrom": [10.5, 10.5, 30.0], "elements": "O O O O O O Si Si O Si Si O Si Si O O O Si O O O O O Si O Si O O O O O O Si O O Si Si Si O Si O O O O Si O O O Si O O Si Si Si O Si O O O Si O Si O O O Si O O O Si O O O Hf O Hf O O Hf O O O O O Hf Hf O O O O O O Hf O Hf O O O O Hf O O O O O O Hf Hf Hf Hf O O Hf O O O Hf Hf O O O Hf O O O Hf Hf Hf O Hf O O O Hf Hf O O Hf O O O O O Hf O Pm Pm O O O O O O O Pm O Pm O O Pm Pm O O O W W O", "tags": "01001011010111000000111110000110010111011001010100001110001000111111111121122112221212221211211211112221111212112222212221212222212112111211211111111111111111111111111", "positions_angstrom": [[6.141, 8.973, 7.55], [0.09, 3.449, 12.554], [9.391, 1.949, 9.31], [10.166, 5.298, 6.504], [0.707, 7.742, 10.124], [6.963, 2.756, 8.663], [8.365, 3.194, 9.396], [1.944, 8.865, 12.885], [1.742, 6.793, 5.732], [4.107, 8.68, 10.754], [8.683, 5.002, 7.11], [8.954, 0.405, 11.347], [8.979, 3.465, 12.415], [2.79, 5.2, 14.606], [5.403, 3.307, 6.705], [3.148, 7.397, 7.909], [1.824, 9.548, 8.233], [3.17, 6.574, 6.504], [3.683, 3.306, 8.683], [4.172, 9.455, 9.3], [8.282, 4.83, 13.0], [8.138, 10.06, 13.646], [9.032, 7.066, 11.708], [3.681, 3.283, 10.356], [4.377, 7.115, 10.404], [0.199, 6.823, 6.255], [8.494, 9.266, 6.826], [4.538, 7.1, 5.776], [6.724, 8.22, 5.255], [4.295, 2.005, 11.156], [2.312, 5.047, 13.044], [7.877, 6.436, 6.889], [0.592, 8.653, 8.82], [2.162, 3.448, 10.898], [10.077, 9.801, 9.304], [9.046, 0.416, 9.754], [0.137, 7.004, 11.427], [4.671, 9.397, 13.488], [7.638, 0.006, 9.065], [7.737, 6.285, 12.332], [1.68, 2.614, 19.04], [3.407, 5.007, 6.756], [8.854, 4.558, 8.684], [0.542, 5.478, 11.161], [5.357, 8.448, 6.193], [8.705, 3.402, 15.644], [4.016, 9.436, 6.536], [5.397, 2.849, 13.581], [8.147, 7.855, 6.044], [7.968, 3.675, 6.425], [6.979, 1.038, 6.717], [7.304, 10.127, 7.538], [5.111, 1.663, 12.544], [5.3, 5.8, 10.211], [4.326, 0.498, 13.43], [4.506, 4.257, 7.672], [0.11, 7.644, 7.657], [5.345, 5.358, 8.585], [6.689, 6.042, 11.068], [3.329, 9.028, 7.984], [9.567, 7.525, 5.276], [6.842, 2.643, 7.053], [8.263, 3.464, 10.963], [1.18, 9.978, 13.731], [5.162, 8.995, 11.972], [7.992, 0.736, 12.596], [4.56, 4.541, 10.891], [3.289, 8.558, 13.833], [7.173, 6.903, 13.712], [1.333, 4.333, 11.965], [0.909, 7.614, 12.715], [2.656, 9.08, 11.412], [10.272, 3.489, 24.743], [3.269, 9.102, 19.275], [10.207, 5.184, 21.078], [10.27, 10.179, 23.218], [5.021, 9.061, 22.93], [6.72, 5.228, 21.052], [5.066, 6.569, 20.67], [5.02, 6.339, 22.731], [5.021, 3.809, 22.921], [6.769, 3.49, 24.74], [0.101, 1.49, 16.505], [8.52, 9.064, 22.925], [5.116, 1.335, 20.563], [6.77, 4.928, 23.211], [10.273, 6.295, 24.683], [10.268, 1.046, 24.695], [4.709, 2.696, 18.969], [1.52, 9.059, 22.926], [9.015, 2.305, 18.619], [4.978, 7.804, 18.998], [1.52, 7.587, 24.315], [1.474, 10.307, 19.024], [1.775, 2.837, 16.842], [8.522, 3.814, 22.929], [8.513, 10.273, 19.094], [3.275, 10.473, 20.966], [8.466, 4.874, 19.142], [6.827, 9.01, 19.233], [5.028, 1.088, 22.734], [8.521, 6.342, 22.728], [3.268, 8.735, 24.745], [6.76, 10.467, 21.036], [8.469, 7.718, 18.954], [10.265, 7.677, 20.696], [6.574, 4.034, 18.641], [1.521, 2.34, 24.319], [8.434, 6.421, 20.579], [5.02, 7.588, 24.318], [6.871, 2.43, 20.275], [3.259, 2.55, 20.881], [10.273, 4.926, 23.212], [3.271, 6.293, 24.687], [1.525, 6.336, 22.729], [10.269, 8.736, 24.742], [3.27, 10.173, 23.217], [10.2, 9.029, 19.158], [6.77, 6.296, 24.686], [6.771, 8.737, 24.743], [8.522, 1.094, 22.734], [1.49, 1.164, 20.586], [1.522, 3.807, 22.925], [10.341, 8.621, 17.079], [3.272, 3.487, 24.742], [3.272, 4.925, 23.212], [8.52, 7.592, 24.313], [5.022, 2.342, 24.316], [3.273, 1.045, 24.686], [8.513, 1.215, 20.542], [1.517, 1.087, 22.737], [4.834, 5.09, 19.253], [6.357, 5.341, 17.081], [6.771, 10.18, 23.219], [10.272, 3.873, 19.432], [10.3, 10.387, 21.011], [6.766, 7.725, 20.831], [8.521, 2.341, 24.32], [5.078, 10.461, 19.034], [10.256, 2.394, 20.81], [6.775, 1.047, 24.694], [6.532, 8.941, 17.19], [3.27, 5.13, 21.07], [1.513, 6.637, 20.692], [7.994, 0.606, 16.158], [4.797, 7.206, 16.56], [6.502, 4.322, 14.879], [6.788, 2.61, 17.208], [4.384, 5.392, 14.848], [3.46, 9.072, 17.185], [1.54, 5.121, 19.357], [3.076, 4.197, 17.676], [3.005, 1.281, 16.507], [8.443, 2.183, 13.236], [0.802, 6.299, 17.171], [0.15, 4.103, 17.41], [7.96, 8.704, 15.262], [6.493, 0.968, 12.04], [2.087, 3.88, 15.24], [1.552, 9.965, 15.981], [5.24, 0.552, 16.695], [1.624, 7.744, 18.909], [5.572, 9.145, 14.81], [2.195, 6.492, 15.466], [3.285, 3.901, 19.517], [8.817, 2.056, 16.755], [3.264, 7.714, 20.86]]}, "structure_after_r2SCAN": {"cell_angstrom": [10.5, 10.5, 30.0], "elements": "O O O O O O Si Si O Si Si O Si Si O O O Si O O O O O Si O Si O O O O O O Si O O Si Si Si O Si O O O O Si O O O Si O O Si Si Si O Si O O O Si O Si O O O Si O O O Si O O O Hf O Hf O O Hf O O O O O Hf Hf O O O O O O Hf O Hf O O O O Hf O O O O O O Hf Hf Hf Hf O O Hf O O O Hf Hf O O O Hf O O O Hf Hf Hf O Hf O O O Hf Hf O O Hf O O O O O Hf O Pm Pm O O O O O O O Pm O Pm O O Pm Pm O O O W W O", "tags": "01001011010111000000111110000110010111011001010100001110001000111111111121122112221212221211211211112221111212112222212221212222212112111211211111111111111111111111111", "positions_angstrom": [[6.141, 8.973, 7.55], [-0.003, 3.435, 12.481], [9.391, 1.949, 9.31], [10.166, 5.298, 6.504], [0.646, 7.706, 10.095], [6.963, 2.756, 8.663], [8.359, 3.188, 9.39], [1.827, 8.763, 12.757], [1.742, 6.793, 5.732], [4.03, 8.618, 10.688], [8.683, 5.002, 7.11], [8.914, 0.378, 11.326], [8.879, 3.408, 12.402], [2.563, 5.221, 14.333], [5.403, 3.307, 6.705], [3.148, 7.397, 7.909], [1.824, 9.548, 8.233], [3.17, 6.574, 6.504], [3.683, 3.306, 8.683], [4.172, 9.455, 9.3], [8.161, 4.776, 12.976], [8.19, 9.929, 13.589], [8.924, 7.024, 11.669], [3.63, 3.242, 10.338], [4.271, 7.054, 10.365], [0.199, 6.823, 6.255], [8.494, 9.266, 6.826], [4.538, 7.1, 5.776], [6.724, 8.22, 5.255], [4.254, 1.96, 11.123], [2.175, 5.156, 12.753], [7.877, 6.436, 6.889], [0.592, 8.653, 8.82], [2.078, 3.386, 10.797], [10.077, 9.801, 9.304], [9.046, 0.414, 9.748], [0.016, 6.928, 11.336], [4.513, 9.338, 13.325], [7.638, 0.006, 9.065], [7.653, 6.247, 12.321], [1.138, 2.591, 18.577], [3.407, 5.007, 6.756], [8.854, 4.558, 8.684], [0.336, 5.396, 10.968], [5.357, 8.448, 6.193], [8.216, 3.472, 15.377], [4.016, 9.436, 6.536], [5.255, 2.78, 13.577], [8.147, 7.855, 6.044], [7.968, 3.675, 6.425], [6.979, 1.038, 6.717], [7.304, 10.127, 7.538], [5.041, 1.61, 12.522], [5.228, 5.762, 10.206], [4.186, 0.441, 13.366], [4.506, 4.257, 7.672], [0.11, 7.644, 7.657], [5.345, 5.358, 8.585], [6.59, 6.021, 11.083], [3.329, 9.028, 7.984], [9.567, 7.525, 5.276], [6.842, 2.643, 7.053], [8.165, 3.418, 10.953], [1.09, 9.917, 13.549], [5.1, 8.968, 11.861], [7.964, 0.637, 12.596], [4.49, 4.504, 10.887], [3.187, 8.417, 13.661], [7.068, 6.833, 13.717], [1.195, 4.303, 11.784], [0.809, 7.499, 12.629], [2.566, 9.017, 11.305], [9.722, 3.373, 24.256], [2.751, 9.06, 18.817], [9.697, 5.102, 20.606], [9.72, 10.063, 22.731], [4.47, 8.945, 22.443], [6.16, 5.117, 20.513], [4.513, 6.521, 20.193], [4.469, 6.223, 22.244], [4.471, 3.693, 22.434], [6.218, 3.374, 24.253], [-0.439, 1.447, 16.046], [7.97, 8.948, 22.438], [4.606, 1.296, 20.109], [6.22, 4.812, 22.724], [9.722, 6.179, 24.196], [9.718, 0.93, 24.208], [4.255, 2.734, 18.6], [0.969, 8.943, 22.439], [8.502, 2.268, 18.16], [4.444, 7.815, 18.57], [0.969, 7.471, 23.828], [0.915, 10.289, 18.501], [1.285, 2.812, 16.335], [7.971, 3.698, 22.442], [8.0, 10.241, 18.641], [2.716, 10.377, 20.491], [7.983, 4.833, 18.683], [6.292, 8.989, 18.866], [4.478, 0.972, 22.247], [7.97, 6.226, 22.241], [2.717, 8.619, 24.258], [6.217, 10.381, 20.576], [7.947, 7.693, 18.539], [9.719, 7.606, 20.278], [6.037, 4.097, 18.226], [0.97, 2.224, 23.832], [7.91, 6.345, 20.106], [4.469, 7.472, 23.83], [6.371, 2.348, 19.865], [2.702, 2.442, 20.398], [9.722, 4.81, 22.724], [2.72, 6.176, 24.2], [0.974, 6.22, 22.242], [9.718, 8.62, 24.255], [2.72, 10.057, 22.73], [9.66, 8.957, 18.751], [6.219, 6.18, 24.199], [6.22, 8.621, 24.256], [7.971, 0.978, 22.247], [0.951, 1.101, 20.09], [0.972, 3.691, 22.438], [9.781, 8.509, 16.59], [2.721, 3.371, 24.255], [2.721, 4.809, 22.725], [7.969, 7.476, 23.826], [4.472, 2.226, 23.829], [2.722, 0.929, 24.199], [7.999, 1.174, 20.081], [0.966, 0.971, 22.25], [4.23, 5.129, 18.742], [5.941, 5.476, 16.765], [6.22, 10.063, 22.732], [9.786, 3.843, 18.934], [9.78, 10.29, 20.535], [6.231, 7.621, 20.402], [7.97, 2.225, 23.833], [4.542, 10.488, 18.564], [9.734, 2.331, 20.325], [6.224, 0.931, 24.207], [6.053, 8.951, 16.891], [2.706, 5.03, 20.601], [0.972, 6.581, 20.23], [7.336, 0.617, 15.794], [4.372, 7.324, 16.113], [6.205, 4.464, 14.676], [6.224, 2.673, 16.791], [4.141, 5.47, 14.562], [2.945, 9.064, 16.746], [1.011, 5.141, 18.844], [2.581, 4.096, 17.231], [2.517, 1.256, 16.142], [8.429, 2.091, 13.212], [0.398, 6.296, 16.757], [-0.291, 4.134, 16.918], [7.668, 8.676, 15.235], [6.434, 0.883, 12.106], [1.831, 3.851, 14.803], [1.054, 9.998, 15.758], [4.797, 0.541, 16.256], [1.054, 7.747, 18.472], [5.383, 9.053, 14.63], [1.959, 6.454, 15.266], [2.765, 3.831, 19.05], [8.288, 2.019, 16.335], [2.721, 7.642, 20.399]]}, "notes_on_the_results": {"known_limit": "Where our DFT code holds a lanthanide's 4f shell in the core, it uses pslibrary's PAW files with an added f projector. That projector was set by agreement with VASP, so a repeat in VASP isn't wholly independent. "}, "run_times": ["melt and quench of 2 cells with the learned potential PET-MAD, 64 runs (167 atoms): 3,200 to 5,192 s each on 4 vCPUs (AMD EPYC, Intel Xeon).", "r²SCAN relaxation in our DFT code, 128 runs (167 atoms): 168 to 844 s each on 16 vCPUs (AMD EPYC, Intel Xeon).", "HSE06 single point in our DFT code, 4 runs (167 atoms): 476 to 1,114 s each on 16 vCPUs (AMD EPYC, Intel Xeon)."]}